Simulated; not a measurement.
{"formula": "Ba2MgIn2P4", "space_group": "C2/m", "property": "refractive index and optical absorption", "method": {"name": "r²SCAN+rVV10 by independent particles, moved to HSE06's gap, without excitons, local fields, phonons or spin–orbit coupling", "program": "dft", "known_error": "In our tests on 54 crystals with direct gaps over 1.2 eV, it missed the refractive index measured below the gap by 3% on average, while Abbe numbers were about a quarter too high, and absorption near the edge was often only half the measured."}, "notes": ["The onsets share the error of HSE06's gap. In our tests on 150 semiconductors to which it gave 1 to 4 eV, HSE06 missed the measured gap by 0.3 eV on average, and was up to about 1 eV too narrow in ionic ones.", "Coordinates of k are in the reciprocal axes of the conventional cell."], "caution": "Some of these results are doubtful; see the notes after them.", "structure": {"cell": {"a": 16.054, "b": 4.069, "c": 7.398, "beta": 107.67}, "sites": [["Ba", "4i", 0.1194, 0, 0.5413], ["Mg", "2a", 0, 0, 0], ["In", "4i", 0.3354, 0, 0.9997], ["P", "4i", 0.2212, 0, 0.2142], ["P", "4i", 0.4848, 0, 0.2342]], "relaxed_in": "r²SCAN+rVV10", "starting_structure": "a calculated one from the Alexandria database"}, "values": {"refractive_index_at_long_wavelengths": 3.08, "electronic_permittivity": 9.5, "refractive_index_at_589_nm": 3.6, "refractive_index_at_589_nm_by_polarisation": {"along b": 3.51, "at 25° from c": 3.53, "at 43° from a": 3.76}, "birefringence_at_long_wavelengths": 0.155, "birefringence_at_589_nm": 0.254, "abbe_number": null, "onset_of_direct_absorption_at_1_per_μm_eV": 1.8, "onset_above_band_gap_eV": 0.73, "onset_of_direct_absorption_at_10_per_μm_eV": 2.53, "direct_absorption_at_589_nm_per_μm": 8.0, "efficiency_of_an_ideal_solar_cell_0.5_μm_thick_by_direct_absorption_percent": 14.7}, "ground_state": {"method": "r²SCAN+rVV10", "program": "dft", "energy_above_hull_meV_per_atom": 71, "magnetic_order": "none"}, "notes_on_the_results": {"notes": ["Every transition is moved up by 0.38 eV, which makes the least direct gap 1.49 eV, as in HSE06. The band gap in HSE06 is 1.07 eV, and without phonons nothing is absorbed between the two.", "The transition across r²SCAN+rVV10's least direct gap, at the zone-boundary point k = (1, 0, 0), is weak: its Kane energy 2|p|²/m is 0.06 eV, as a mean over polarisations. The first transition at that point whose mean Kane energy is 1 eV or more lies 1.68 eV higher.", "Direct absorption that is under 1 per μm, but can still matter in a thick piece, begins at the least direct gap of 1.49 eV.", "Some polarisation reaches 1 per μm at 1.77 eV, and at 1.89 eV all of them do, a spread of 0.12 eV. The first polarisation lies at 21° from c and the last at 49° from a, 80° apart.", "Up to 8 eV, the mean ε₂, smoothed by 0.1 eV, has a peak of 17 at 4.6 eV.", "Light of 589 nm lies above the direct gap, so the index there is the real part of a complex one, which we haven't tested and which can change fast with the wavelength. The mean index rises by 0.1035 from 656 to 486 nm, for an Abbe number of 25.2, which doesn't count, since the crystal absorbs at or near those wavelengths.", "Sunlight (AM1.5G) offers 44.8 mA/cm² above the band gap of 1.07 eV, of which a film 500 nm thick on a mirror, with no reflection at its front, absorbs 20.9 by direct transitions. With only the radiative loss of a perfect absorber with that gap, a film's efficiency would be 14.7%. With so indirect a gap a real film also absorbs with a phonon's help, as silicon does, and could be far more efficient.", "The remaining notes are on the crystal's structure and ground state.", "At its size, the gap in r²SCAN+rVV10 is typically 20 to 40% too narrow, by our tests, and can be under half the real one."]}, "run_times": {"this_property": ["HSE06 single point with band energies (9 atoms, 80 k-points, bands at 6 k-points): 29 s on 16 vCPUs (AMD EPYC).", "r²SCAN+rVV10 single point with independent-particle optics (9 atoms, 160 k-points, 80-point k-mesh for the optics, 91 bands, k·p interpolation between the k-points): 57 s on 4 vCPUs (AMD EPYC).", "r²SCAN+rVV10 single point with independent-particle optics (9 atoms, 160 k-points, 1 k-point for the optics, 25 empty bands): 35 s on 4 vCPUs (AMD EPYC).", "Together these used 14 vCPU-minutes."]}}